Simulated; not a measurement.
{"formula": "BiRuF6", "space_group": "R-3", "property": "lattice thermal conductivity", "of": {"temperature_K": 300}, "method": {"name": "harmonic phonons by finite displacements in r²SCAN", "program": "Our DFT code for the forces and phonopy 4.13 for the interpolation, with our own scripts for the force constants and sums", "known_error": "In our tests of r²SCAN, 11 of 136 crystals with a measured structure had an imaginary mode, and in 7 crystals whose lowest mode was at 20i to 73i cm⁻¹, VASP's lay within 9 cm⁻¹ of it."}, "notes": ["Wavevectors q are in the reciprocal axes of the conventional cell.", "The vibrations are calculated without spin–orbit coupling, which can shift them with such heavy atoms.", "The remaining notes are on the crystal's structure and ground state.", "The ground state's two gaps alone don't show whether spin–orbit coupling has inverted the bands.", "With spin–orbit coupling a gap in r²SCAN is usually too narrow, unless the bands are inverted, so it needn't be nearer the real one than the gap without.", "The magnetic orders were compared without spin–orbit coupling, which is strong on Ru, and can change which is lowest.", "r²SCAN can choose the wrong magnetic order, or give one to a crystal that really has none."], "caution": "Some of these results are doubtful; see the notes after them.", "values": {"conductivity_W_per_m_K": null}, "structure": {"cell": {"a": 5.303, "c": 14.885}, "sites": [["Bi", "3a", 0, 0, 0], ["Ru", "3b", 0, 0, 0.5], ["F", "18f", -0.0047, 0.3025, 0.5788]], "relaxed_in": "r²SCAN", "starting_structure": "a calculated one, made by putting other elements into a structure from the Materials Project or the Crystallography Open Database and relaxing it with the learned potential PET-OMat"}, "ground_state": {"method": "r²SCAN", "program": "our DFT code", "energy_above_hull_meV_per_atom": 69, "magnetic_order": "antiferromagnetic", "kind_of_order_is_decided_in_this_method": false}, "notes_on_the_results": {"notes": ["No conductivity was calculated, since the Boltzmann equation needs every phonon to be real.", "There are imaginary modes at 2 of the 4 wavevectors that were calculated. The lowest calculated mode is 37i cm⁻¹ at q = (1/2, 0, 1/2). It has 75% of its kinetic energy on F and 25% on Bi. F moves furthest. So the crystal would distort at 0 K, unless zero-point motion prevents it. Heat can make such a structure stable, which harmonic phonons can't show.", "The remaining notes are on the crystal's structure and ground state.", "The magnetic order is undecided, since the lowest states are too close to rank with confidence.", "The gap depends on the order: in r²SCAN and on the same k-points, another state, with a net moment of 1.0 μB per formula unit, has a gap that is 0.15 eV narrower.", "Without a U, the gap in r²SCAN of a compound with moments on an open d shell can be several times too narrow."]}, "run_times": {"this_property": ["Our DFT code, r²SCAN single point, 43 runs (spin-polarised): from 15 s (16 atoms, 256 k-points) to 2.1 min (32 atoms, 128 k-points) on 16 vCPUs (AMD EPYC), summing to 58 min.", "Our DFT code, PBEsol+U single point, 4 runs (16 atoms, spin-polarised): from 7 s (25 k-points, light settings) to 8 s (49 k-points) on 4 vCPUs (AMD EPYC), summing to 30 s.", "Our DFT code, PBEsol+U single point (16 atoms, 196 k-points, spin-polarised): 9 s on 16 vCPUs (AMD EPYC).", "Our DFT code, PBEsol+U search for the lowest filling of the orbitals, 2 runs (16 atoms, 16 k-points, spin-polarised, light settings): 4 to 36 s each on 4 vCPUs (AMD EPYC).", "Our DFT code, PBEsol+U relaxation (16 atoms, 49 k-points, spin-polarised, 6 steps): 12 s on 16 vCPUs (AMD EPYC).", "Our DFT code, PBEsol+U single point with band energies, 2 runs (16 atoms, 196 k-points, spin-polarised): 8 s (bands at 7 k-points) and 12 s (bands at 47 k-points) on 16 vCPUs (AMD EPYC).", "Our DFT code, PBEsol+U DFPT permittivity and Born charges with their ground state (16 atoms, 64 k-points, further k-points of its own for the field's response, spin-polarised): 47 s on 16 vCPUs (AMD EPYC).", "phonopy, phonon spectrum and thermal properties from given force constants (8 atoms): 4 s on 4 vCPUs (AMD EPYC).", "phonopy, phonon density of states from given force constants (8 atoms): 3 s on 4 vCPUs (AMD EPYC).", "Together these used 16 vCPU-hours."]}}